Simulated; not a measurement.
{"formula": "MgRhCuAu", "space_group": "F-43m", "property": "plasma frequency and Fermi velocity", "method": {"name": "r²SCAN", "program": "The DFT code and BoltzTraP2 26.3.1", "known_error": "In our tests on 28 metals, its plasma frequencies missed the measured ones by 13% in the median and were mostly too high, most of all in the magnets Fe and FeSn, at 1.7 and 2.6 times the measured."}, "notes": ["BoltzTraP2 interpolated the bands from 120 irreducible k-points. The sums over the Fermi surface are at 300 K, without spin–orbit coupling. The plasma frequency is Drude's, unscreened. All electrons are taken to have one mean free path λ, which isn't calculated. Correlations that make electrons heavier are left out."], "values": {"plasma_frequency_eV": 5.18, "rms_fermi_velocity_1e5_m_per_s": 8.21, "resistivity_times_mean_free_path_1e-16_ohm_m2": 15.1}, "structure": {"cell": {"a": 6.141}, "sites": [["Mg", "4a", 0, 0, 0], ["Rh", "4c", 0.25, 0.25, 0.25], ["Cu", "4b", 0.5, 0.5, 0.5], ["Au", "4d", 0.75, 0.75, 0.75]], "relaxed_in": "r²SCAN", "starting_structure": "a calculated one from the Alexandria database"}, "ground_state": {"method": "r²SCAN", "program": "dft", "energy_above_hull_meV_per_atom": 40, "magnetic_order": "none"}, "notes_on_the_results": {"notes": ["On their own k-mesh, these sums have 0.22 states per eV and atom at the Fermi level."]}, "run_times": {"this_property": ["r²SCAN single point with band energies, 3 runs (4 atoms, 9×9×9 k-mesh): from 9 s (bands at 56 k-points) to 21 s (bands at 320 k-points) on 4 vCPUs (AMD EPYC), summing to 41 s.", "BoltzTraP2, band interpolation and Boltzmann transport, 2 runs (4 atoms, 4 bands): 8 s (56 irreducible k-points) and 8 s (120 irreducible k-points) on 4 vCPUs (Intel Xeon).", "Together these used 3.8 vCPU-minutes."]}}